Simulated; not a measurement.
{"formula": "Ca2LaRuO6", "space_group": "Pc", "property": "surface energy and band edges", "of": {"face": "(0 0 1)", "terminations": ["O, with CaLa at 0.18 Å beneath it as cut", "O, with O at 0.11 Å and CaRu at 0.51 Å beneath it as cut"]}, "method": {"name": "r²SCAN on a slab", "program": "dft"}, "notes": ["The cut breaks 12.2 Ca–O (2.29 to 2.95 Å), 9.1 La–O (2.40 to 2.83 Å) and 3.0 Ru–O (1.97 Å) bonds per nm², for the two new faces together.", "The slab's two sides differ, so its energy and stress are their means, and any pair of numbers is in the order of the terminations.", "The slab is bare and stoichiometric. A learned potential (PET-OMat) chose its cut.", "The remaining notes are on the crystal's structure and ground state.", "r²SCAN can choose the wrong magnetic order, or give one to a crystal that really has none."], "caution": "Some of these results are doubtful; see the notes after them.", "values": {"mean_surface_energy_J_per_m2": null, "ionisation_energy_eV": null, "electron_affinity_eV": null}, "structure": {"cell": {"a": 5.603, "b": 5.854, "c": 9.805, "beta": 124.66}, "sites": [["Ca", "2a", 0, 0.1905, 0], ["Ca", "2a", 0.2649, 0.2467, 0.7475], ["La", "2a", 0.5256, 0.305, 0.4938], ["Ru", "2a", 0.7631, 0.2497, 0.2453], ["O", "2a", 0.0978, 0.2018, 0.4751], ["O", "2a", 0.423, 0.2932, 0.0181], ["O", "2a", 0.5323, 0.0679, 0.2967], ["O", "2a", 0.6549, 0.4703, 0.8099], ["O", "2a", 0.8767, 0.0264, 0.6816], ["O", "2a", 0.9968, 0.4298, 0.1947]], "relaxed_in": "r²SCAN", "starting_structure": "a calculated one from the Materials Project", "slab": {"atoms": 120, "thickness_A": 24.2, "surface_cell": {"a": 8.1, "b": 8.1, "gamma": 92.5}}}, "ground_state": {"method": "r²SCAN", "program": "dft", "energy_above_hull_meV_per_atom": 0, "magnetic_order": "antiferromagnetic"}, "notes_on_the_results": {"notes": ["As cut, the slab has an electric field inside, from a polar cut or from charge that passes between its sides, and it wasn't relaxed. Another termination of this face needn't have one. Such a field tilts a slab's levels, and makes its energy depend on its thickness. So its figures are unreliable, and none is given as a value.", "The remaining notes are on the crystal's structure and ground state.", "Without a U, the gap in r²SCAN of a compound with moments on an open d shell can be several times too narrow.", "The ground state leaves out spin–orbit coupling, which is strong on Ru, and can change or remove the moments, and with them the order and any gap."], "on_the_method": {"known_error": "None applies, since it gives no value."}}, "run_times": {"this_property": ["The learned potential PET-OMat, first guess at the structure, which DFT may not use (40 atoms): 10 s on 4 vCPUs (Intel Xeon).", "The learned potential PET-OMat, screening and relaxations of candidate slabs, 6 runs: from 12 s (at most 96 atoms) to 12 min (at most 200 atoms, 9 faces) on 16 vCPUs (AMD EPYC), summing to 26 min.", "r²SCAN relaxation in a fixed cell, 4 runs (4 k-points, spin-polarised, cell with vacuum): from 94 s (80 atoms, 6 steps) to 3.0 min (120 atoms, 7 steps) on 16 vCPUs (AMD EPYC), summing to 9.8 min.", "r²SCAN single point, 18 runs (spin-polarised): from 17 s (40 atoms, 3×3×3 k-mesh) to 15 min (200 atoms, 6 k-points, cell with vacuum) on 16 vCPUs, summing to 78 min.", "r²SCAN single point, 5 runs (spin-polarised, cell with vacuum): from 8.8 min (120 atoms, 49 k-points) to 36 min (200 atoms, 30 k-points) on 32 vCPUs, summing to 96 min.", "r²SCAN single point with band energies, 3 runs (spin-polarised): from 18 s (40 atoms, 16 k-points, bands at 1 k-point) to 7.8 min (120 atoms, 9 k-points, bands at 14 k-points, cell with vacuum) on 16 vCPUs (AMD EPYC), summing to 14 min.", "HSE06 single point with band energies (40 atoms, 16 k-points, bands at 3 k-points, spin-polarised): 76 s on 32 vCPUs (AMD EPYC).", "HSE06 single point, 2 runs (80 atoms, 4 k-points, spin-polarised, cell with vacuum): 5.7 to 6.3 min each on 16 vCPUs (AMD EPYC).", "Together these used 89 vCPU-hours.", "These runs were for 7 cuts of its faces together."]}}